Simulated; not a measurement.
{"formula": "RbCrOsO6", "space_group": "P312", "property": "relaxed structure and formation energy", "method": {"name": "r²SCAN", "program": "dft", "known_error": "On oxides and halides in our tests, it missed measured formation enthalpies by 0.07 eV per atom and volumes by 1% on average. Its competing phases and elements may have used any of our builds. Put on one zero, their energies agreed within 0.13 meV per atom in nine of ten, but about one magnetic run in fifty ended in another state."}, "notes": ["A learned potential took the relaxation's first steps, and DFT finished it. No distortion of lower symmetry was looked for, except any that an order of spins or orbitals brings, so the crystal may be unstable against one.", "The values with spin–orbit coupling rest on a further run, with no atom moved and the spins started along c. All the others leave it out.", "The hull is built from a list of measured and predicted phases of these elements, in the same method. Most of those were relaxed by a learned potential and then loosely by DFT, which in a few left the potential's cell as it was.", "In our tests the cohesive energies of 22 transition metals missed by 0.4 eV per atom on average, and a compound carries its elements' errors in proportion.", "Our list of phases has no other structure of this formula, so none was compared.", "Its gap is called direct or indirect in the zone of the magnetic cell, which is 4 times as large as the crystal's primitive cell and folds its bands.", "r²SCAN can choose the wrong magnetic order, or give one to a crystal that really has none."], "caution": "Some of these results are doubtful; see the notes after them.", "structure": {"cell": {"a": 5.116, "c": 6.22}, "sites": [["Rb", "1a", 0, 0, 0], ["Cr", "1d", "1/3", "2/3", 0.5], ["Os", "1f", "2/3", "1/3", 0.5], ["O", "6l", 0.3955, 0.0083, 0.6678]], "relaxed_in": "r²SCAN", "before_relaxation": {"source": "a calculated one from the Alexandria database", "space_group": "P312", "cell": {"a": 5.234, "c": 6.291}, "sites": [["Rb", "1a", 0, 0, 0], ["Cr", "1d", "1/3", "2/3", 0.5], ["Os", "1f", "2/3", "1/3", 0.5], ["O", "6l", 0.3998, 0.0164, 0.6702]]}}, "values": {"formation_energy_eV_per_atom": -1.587, "energy_above_hull_meV_per_atom": 103, "cohesive_energy_eV_per_atom": 4.85, "band_gap_eV": 0.33, "gap_is_direct": false, "least_direct_gap_eV": 0.37, "density_g_per_cm3": 4.99, "volume_Å3_per_atom": 15.66, "magnetic_order": "antiferromagnetic", "kind_of_order_is_decided_in_this_method": false, "net_moment_μB_per_formula_unit": 0.0, "formation_energy_with_spin_orbit_eV_per_atom": -1.587, "band_gap_with_spin_orbit_eV": 0.26, "dimensions_of_bonding": 3, "is_polar": false, "nearest_neighbours_Å": {"Os–O": 1.86, "Cr–O": 1.92, "Rb–O": 2.88}, "neighbours": {"Rb": "6 O at 2.88 Å [6 more O at 3.74 Å]", "Cr": "6 O at 1.92 Å [CrO₆ octahedron, angles 76 to 100°]", "Os": "6 O at 1.86 Å [OsO₆ octahedron, angles 79 to 100°]", "O": "1 Os at 1.86 Å, 1 Cr at 1.92 Å (Os–O–Cr 103°) and 1 Rb at 2.88 Å"}, "shortest_distances_of_other_pairs_Å": {"Cr–Os": 2.95}, "lowest_mixture_of_other_formulas": [{"formula": "Rb2CrO4", "space_group": "Pnma", "share_of_atoms": 0.346, "formation_energy_eV_per_atom": -2.148, "structure_is_from": "the Materials Project"}, {"formula": "Cr2OsO6", "space_group": "P4_2/mnm", "share_of_atoms": 0.278, "formation_energy_eV_per_atom": -1.879, "structure_is_from": "our own calculations"}, {"formula": "OsO4", "space_group": "C2/c", "share_of_atoms": 0.216, "formation_energy_eV_per_atom": -1.023, "structure_is_from": "the Materials Project"}, {"formula": "RbOs3O9", "space_group": "P6/mmm", "share_of_atoms": 0.161, "formation_energy_eV_per_atom": -1.272, "structure_is_by_analogy": true}], "energy_above_that_mixture_meV_per_atom": 103}, "notes_on_the_results": {"notes": ["Through its 6 O, Cr shares edges with 3 Os. Through its 6 O, Os shares edges with 3 Cr. That count leaves out Rb.", "The formation energy is relative to bcc Rb, antiferromagnetic bcc Cr, hcp Os and O₂ molecules.", "The magnetic order is undecided, since the states that were compared may fill their orbitals differently.", "In its magnetic order, a distortion shifts atoms by up to 0.02 Å, which is averaged out in the structure that is given. Before that averaging, Cr has 6 O at 1.90 to 1.94 Å.", "Spin–orbit coupling changes the gap by at most a third, and on average narrows the direct gaps by under a third of the least one, so the bands are taken not to be inverted by it. Its band edges weren't searched for again with spin–orbit coupling, so its gap with that may be too wide.", "Without a U, the gap in r²SCAN of a compound with moments on an open d shell can be several times too narrow."]}, "run_times": {"relaxation_and_ground_state": ["The learned potential PET-OMat, first guess at the structure, which DFT may not use (9 atoms): 10 s on 4 vCPUs (Intel Xeon).", "r²SCAN single point, 14 runs: from 3 s (9 atoms, 81 k-points, light settings) to 20 s (9 atoms, 192 k-points, spin-polarised, light settings) on 4 vCPUs (AMD EPYC), summing to 2.5 min.", "r²SCAN single point, 12 runs (spin-polarised): from 9 s (18 atoms, 72 k-points, light settings) to 30 s (36 atoms, 75 k-points) on 16 vCPUs (AMD EPYC), summing to 3.0 min.", "r²SCAN relaxation, 4 runs: from 6 s (9 atoms, 294 k-points, 2 steps) to 57 s (36 atoms, 45 k-points, spin-polarised, 7 steps) on 16 vCPUs, summing to 96 s.", "r²SCAN relaxation (9 atoms, 150 k-points, 7 steps): 23 s on 4 vCPUs (AMD EPYC).", "r²SCAN single point (18 atoms, 50 k-points, spin-polarised, light settings): 9 s on 4 vCPUs (AMD EPYC).", "r²SCAN single point with band energies, 4 runs (36 atoms, spin-polarised): from 30 s (24 k-points, bands at 13 k-points) to 2.5 min (75 k-points, bands at 95 k-points) on 16 vCPUs (AMD EPYC), summing to 4.7 min.", "r²SCAN+SOC single point with band energies (36 atoms, 24 k-points, bands at 13 k-points): 57 s on 16 vCPUs (AMD EPYC).", "Together these used 2.9 vCPU-hours."]}}